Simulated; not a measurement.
{"material": "amorphous SiO₂/largely crystalline HfO₂ with an oxide layer of 75% Nb and 25% Te", "family": "dipole layers between amorphous silica and largely crystalline hafnia", "design": {"dopant": "Te", "codopant": "Nb", "share": 75}, "added_cations_1e14_per_cm2": {"Nb": 5.44, "Te": 1.81}, "method": "Learned potentials made this structure. NEP89 quenched the two films, and PET-MAD relaxed them, and then, with every mass set to 25 u, melted the middle of the stack at 5000 K, held it at 3200 K for 4.5 ps, cooled it to 1400 K in 9 ps and then to 100 K, and relaxed it. r²SCAN at 500 eV (PAW, Γ point, dipole correction) then relaxed it for up to 12 steps, towards 0.12 eV/Å. Atoms tagged 0 stayed where the potentials put them, and those tagged 2 moved as one body. The undoped stacks' and crystalline oxides' values were calculated beforehand in the DFT code, with the same PAW files. A threshold shift is the vacuum step of a blank, which is the same stack with a layer of HfO₂, less this stack's.", "check_against_measurements": "This method missed its check: for six elements, differences between mean shifts were 0.32 V off, where 0.25 was allowed and predicting no change gives 0.44. That supports a large change's direction, and not its size. The other quantities are unchecked. No measured shift was compared for Nb. No measured shift was compared for Te.", "limits": "There is no silicon channel, gate metal or fixed charge, and the layer was put at the interface by hand. The potentials have no explicit long-range electrostatics. PET-MAD's energies favour large dipoles more than r²SCAN's do, so it probably exaggerates differences between layers. The slab's free faces can set its gap. The melt's height is fixed by an assumed volume for each oxide, which the added thickness mostly repeats.", "note": "This is one small glass. Its step scatters from glass to glass by 0.6 to 1.2 V, depending on the layer, so only the mean of many is a prediction. A state's shares are as the DFT code divides it among the atoms, and another division would give other shares.", "zero_of_the_shifts": "The blank only adds HfO₂ to HfO₂, which should shift nothing, yet its vacuum step lies 0.26 ± 0.05 V from that of the stack with no layer, for an unknown cause. So the zero of these shifts is unsure by about that much, and those from the blank were mostly more negative than the measured ones.", "threshold_shift_of_all_cells_V": {"mean": -0.487, "standard_error": 0.064, "cells": 126, "mean_from_the_stack_with_no_layer": -0.21}, "r2SCAN": {"vacuum_step_hafnia_less_silica_eV": -0.808, "slab_gap_eV": 2.752, "highest_filled_state_shares": {"O": 0.93, "Si": 0.0, "Hf": 0.06, "Te": 0.0, "Nb": 0.0}, "lowest_empty_state_shares": {"O": 0.41, "Si": 0.01, "Hf": 0.01, "Te": 0.45, "Nb": 0.12}, "threshold_shift_V": 0.354, "largest_force_left_eV_per_angstrom": 0.118, "dopants": {"Nb": {"effective_coordination_number": 4.68, "oxygen_bond_angstrom": 1.936, "share_of_its_oxygens_on_Si": 0.04, "share_of_its_oxygens_on_Hf": 0.67}, "Te": {"effective_coordination_number": 3.19, "oxygen_bond_angstrom": 1.941, "share_of_its_oxygens_on_Si": 0.33, "share_of_its_oxygens_on_Hf": 0.17}}, "Si_O_Si_bridges": 46, "oxygens_on_one_Si": 4, "O_O_bonds": 0}, "structure_from_the_learned_potentials": {"cell_angstrom": [10.5, 10.5, 30.0], "elements": "O O Si Si Si O O O Si O O Si O O Si O Si O Si Si O O O O O Si O Si O O O O Si O Si Si O O Si O O O O Si O O O O O O Si O O Si O O O O O O Si O Si O Si Si O O O Si Si O O O O O O O Hf O O Hf O Hf O Hf Hf O Hf O Hf Hf O O Hf O O O Hf O O O O O O Hf O O Hf O O Hf O O Hf O Hf O Hf O Hf Hf Hf O Hf O Hf O O O Hf O O O O O O O O O Hf O O Hf Te O O Nb O O Nb O O Nb O O O O Nb O O Nb O O Nb O Te O O O O", "tags": "111000111001100110111010000111100000001000100111101011110011111010111000221111211121221112211211222122211221112111112111122122111212121122111112111111111111111111111111111", "positions_angstrom": [[4.084, 9.569, 10.373], [9.564, 0.683, 10.589], [1.164, 6.904, 11.034], [5.177, 0.056, 6.851], [10.236, 8.836, 7.237], [8.065, 0.122, 8.55], [2.978, 2.905, 12.233], [1.813, 0.373, 10.588], [6.453, 0.972, 12.33], [1.141, 4.42, 7.631], [4.697, 5.555, 5.671], [1.366, 2.96, 11.838], [1.973, 6.809, 19.162], [2.021, 5.082, 5.266], [1.091, 3.98, 6.064], [2.551, 6.232, 11.687], [4.512, 9.126, 13.232], [6.965, 6.523, 6.814], [9.049, 9.996, 9.646], [4.757, 4.767, 9.464], [1.284, 6.331, 9.491], [5.476, 10.496, 8.414], [8.032, 6.737, 9.232], [4.266, 1.364, 6.452], [8.49, 2.088, 6.822], [3.159, 6.142, 5.796], [2.283, 10.496, 5.481], [4.935, 0.367, 9.847], [0.704, 4.349, 12.411], [1.417, 2.775, 10.192], [4.844, 6.168, 10.336], [9.384, 10.019, 6.441], [2.674, 8.983, 5.994], [4.204, 9.258, 6.572], [2.622, 1.268, 6.464], [8.585, 3.684, 6.478], [8.774, 4.814, 7.658], [2.877, 6.382, 7.384], [2.283, 1.531, 9.567], [6.706, 0.15, 6.245], [2.934, 7.616, 5.113], [1.292, 8.655, 6.826], [10.121, 9.857, 12.836], [8.154, 0.487, 6.972], [1.854, 2.555, 5.886], [8.346, 8.906, 10.614], [3.199, 4.521, 9.138], [5.8, 10.113, 12.979], [5.171, 3.641, 10.568], [9.471, 7.399, 7.044], [4.555, 3.395, 12.076], [7.084, 4.106, 5.887], [7.553, 6.841, 11.893], [9.632, 0.781, 12.202], [6.216, 0.765, 10.74], [4.71, 7.619, 12.598], [10.009, 3.853, 5.632], [5.543, 4.683, 8.034], [3.079, 9.709, 12.686], [1.595, 8.447, 10.89], [8.547, 7.299, 10.65], [4.624, 4.934, 12.696], [2.633, 9.612, 11.123], [2.164, 1.002, 8.024], [4.161, 6.277, 11.831], [2.068, 5.464, 8.447], [9.7, 3.522, 19.248], [3.893, 1.614, 9.775], [4.569, 4.649, 17.669], [8.352, 6.4, 7.677], [6.032, 5.204, 6.561], [10.206, 9.215, 8.818], [9.371, 3.3, 23.243], [1.866, 10.161, 22.624], [7.752, 9.748, 18.284], [7.551, 4.562, 20.958], [9.88, 6.611, 19.433], [6.863, 0.992, 20.093], [3.308, 8.561, 23.072], [0.572, 1.936, 17.388], [4.589, 3.605, 20.077], [8.885, 8.553, 19.53], [9.95, 8.644, 24.887], [5.753, 3.658, 21.787], [1.896, 1.566, 24.549], [3.077, 1.524, 22.886], [4.426, 10.169, 16.427], [5.021, 5.693, 21.968], [5.878, 6.257, 17.582], [4.125, 3.343, 23.039], [8.683, 1.382, 23.038], [0.633, 0.063, 20.936], [2.81, 8.121, 21.162], [6.807, 4.717, 23.783], [6.018, 10.496, 21.772], [8.728, 8.31, 14.457], [9.762, 6.994, 23.002], [7.209, 7.708, 24.814], [5.933, 6.581, 23.862], [0.056, 8.588, 20.789], [9.876, 10.136, 22.748], [1.501, 3.516, 22.749], [1.977, 8.612, 24.703], [6.836, 2.066, 22.449], [4.45, 8.606, 17.544], [0.622, 6.887, 24.462], [1.72, 6.776, 22.764], [9.986, 1.697, 21.314], [3.325, 8.57, 19.242], [4.83, 1.156, 18.02], [1.889, 4.992, 24.772], [3.571, 1.812, 19.556], [8.207, 2.297, 17.23], [2.163, 5.306, 17.207], [6.866, 1.065, 18.196], [4.36, 9.078, 14.811], [8.716, 5.204, 23.004], [1.445, 8.596, 17.527], [0.722, 3.351, 20.782], [9.903, 10.132, 16.127], [0.922, 6.758, 20.931], [3.02, 5.137, 23.063], [0.508, 3.349, 24.443], [2.017, 1.688, 21.089], [8.379, 8.504, 23.409], [9.892, 1.384, 24.731], [0.563, 6.701, 17.486], [10.152, 5.055, 21.345], [10.4, 3.772, 15.291], [7.376, 10.298, 23.407], [3.208, 5.027, 19.105], [9.912, 5.175, 24.784], [8.846, 5.507, 13.947], [5.393, 8.352, 22.625], [7.422, 6.828, 22.372], [4.678, 6.646, 19.3], [3.938, 6.728, 24.124], [4.304, 10.485, 23.31], [0.63, 7.113, 13.031], [10.25, 10.341, 19.05], [5.978, 7.405, 20.85], [7.631, 8.995, 21.115], [4.508, 1.335, 21.234], [0.684, 10.234, 24.337], [7.53, 6.766, 13.798], [2.299, 5.072, 21.016], [10.01, 6.785, 10.99], [9.81, 3.218, 17.099], [2.241, 5.197, 14.515], [5.073, 9.164, 20.238], [3.657, 4.746, 15.845], [8.06, 1.107, 12.678], [6.593, 10.418, 16.28], [8.07, 9.08, 16.448], [7.352, 7.03, 19.329], [7.199, 4.817, 18.161], [5.144, 5.923, 15.669], [2.432, 10.42, 19.328], [0.456, 5.183, 14.138], [2.113, 3.262, 19.178], [3.963, 3.093, 15.434], [0.835, 10.398, 17.372], [9.318, 8.035, 17.503], [0.305, 1.879, 12.506], [8.543, 5.092, 19.401], [5.568, 2.296, 12.762], [0.263, 8.571, 14.187], [2.488, 0.26, 16.504], [9.705, 5.133, 17.429], [7.01, 7.58, 16.363], [0.32, 6.811, 15.461]]}, "structure_after_r2SCAN": {"cell_angstrom": [10.5, 10.5, 30.0], "elements": "O O Si Si Si O O O Si O O Si O O Si O Si O Si Si O O O O O Si O Si O O O O Si O Si Si O O Si O O O O Si O O O O O O Si O O Si O O O O O O Si O Si O Si Si O O O Si Si O O O O O O O Hf O O Hf O Hf O Hf Hf O Hf O Hf Hf O O Hf O O O Hf O O O O O O Hf O O Hf O O Hf O O Hf O Hf O Hf O Hf Hf Hf O Hf O Hf O O O Hf O O O O O O O O O Hf O O Hf Te O O Nb O O Nb O O Nb O O O O Nb O O Nb O O Nb O Te O O O O", "tags": "111000111001100110111010000111100000001000100111101011110011111010111000221111211121221112211211222122211221112111112111122122111212121122111112111111111111111111111111111", "positions_angstrom": [[4.148, 9.547, 10.409], [9.598, 0.647, 10.604], [1.209, 6.868, 11.076], [5.177, 0.056, 6.851], [10.236, 8.836, 7.237], [8.065, 0.122, 8.55], [3.036, 2.847, 12.255], [1.859, 0.323, 10.6], [6.511, 0.932, 12.326], [1.141, 4.42, 7.631], [4.697, 5.555, 5.671], [1.423, 2.902, 11.866], [2.136, 6.703, 19.244], [2.021, 5.082, 5.266], [1.091, 3.98, 6.064], [2.599, 6.154, 11.691], [4.572, 9.091, 13.261], [6.965, 6.523, 6.814], [9.048, 9.987, 9.647], [4.764, 4.758, 9.466], [1.288, 6.299, 9.522], [5.476, 10.496, 8.414], [8.068, 6.714, 9.246], [4.266, 1.364, 6.452], [8.49, 2.088, 6.822], [3.159, 6.142, 5.796], [2.283, 10.496, 5.481], [4.972, 0.349, 9.861], [0.773, 4.284, 12.46], [1.454, 2.732, 10.22], [4.886, 6.147, 10.348], [9.384, 10.019, 6.441], [2.674, 8.983, 5.994], [4.204, 9.258, 6.572], [2.622, 1.268, 6.464], [8.585, 3.684, 6.478], [8.774, 4.814, 7.658], [2.877, 6.382, 7.384], [2.309, 1.491, 9.58], [6.706, 0.15, 6.245], [2.934, 7.616, 5.113], [1.292, 8.655, 6.826], [10.18, 9.797, 12.851], [8.154, 0.487, 6.972], [1.854, 2.555, 5.886], [8.336, 8.896, 10.608], [3.205, 4.524, 9.135], [5.856, 10.072, 12.968], [5.178, 3.615, 10.552], [9.471, 7.399, 7.044], [4.602, 3.357, 12.07], [7.084, 4.106, 5.887], [7.632, 6.824, 11.944], [9.687, 0.722, 12.218], [6.269, 0.738, 10.734], [4.73, 7.578, 12.63], [10.009, 3.853, 5.632], [5.543, 4.683, 8.034], [3.136, 9.691, 12.728], [1.688, 8.398, 10.938], [8.577, 7.293, 10.664], [4.682, 4.891, 12.702], [2.7, 9.584, 11.158], [2.164, 1.002, 8.024], [4.205, 6.235, 11.846], [2.068, 5.464, 8.447], [9.885, 3.436, 19.338], [3.916, 1.58, 9.79], [4.763, 4.596, 17.738], [8.352, 6.4, 7.677], [6.032, 5.204, 6.561], [10.206, 9.215, 8.818], [9.557, 3.211, 23.33], [2.051, 10.072, 22.711], [7.967, 9.682, 18.364], [7.724, 4.463, 21.023], [10.034, 6.517, 19.54], [7.022, 0.914, 20.159], [3.494, 8.472, 23.16], [0.746, 1.841, 17.478], [4.769, 3.524, 20.151], [9.059, 8.464, 19.631], [10.136, 8.556, 24.975], [5.928, 3.544, 21.87], [2.082, 1.477, 24.636], [3.263, 1.436, 22.973], [4.615, 10.073, 16.52], [5.209, 5.602, 22.058], [6.049, 6.212, 17.666], [4.311, 3.254, 23.126], [8.868, 1.293, 23.126], [0.822, -0.028, 21.022], [2.996, 8.034, 21.246], [6.992, 4.628, 23.871], [6.201, 10.405, 21.867], [8.873, 8.225, 14.492], [9.948, 6.906, 23.089], [7.394, 7.619, 24.901], [6.119, 6.492, 23.95], [0.237, 8.495, 20.88], [10.062, 10.047, 22.835], [1.686, 3.428, 22.837], [2.163, 8.524, 24.79], [7.023, 1.969, 22.529], [4.635, 8.501, 17.618], [0.808, 6.798, 24.55], [1.905, 6.688, 22.851], [10.184, 1.608, 21.402], [3.494, 8.471, 19.334], [5.012, 1.052, 18.104], [2.074, 4.903, 24.859], [3.762, 1.724, 19.647], [8.383, 2.224, 17.296], [2.359, 5.239, 17.267], [7.052, 0.982, 18.272], [4.474, 9.062, 14.848], [8.901, 5.116, 23.091], [1.648, 8.506, 17.648], [0.907, 3.261, 20.863], [10.1, 10.013, 16.19], [1.093, 6.658, 21.021], [3.205, 5.048, 23.151], [0.694, 3.26, 24.531], [2.212, 1.607, 21.17], [8.564, 8.415, 23.496], [10.078, 1.295, 24.818], [0.752, 6.619, 17.538], [10.338, 4.957, 21.444], [10.53, 3.711, 15.356], [7.561, 10.209, 23.494], [3.386, 4.939, 19.174], [10.098, 5.086, 24.871], [8.97, 5.423, 13.972], [5.578, 8.264, 22.713], [7.606, 6.745, 22.452], [4.845, 6.564, 19.4], [4.124, 6.639, 24.211], [4.489, 10.396, 23.398], [0.733, 7.034, 13.05], [10.45, 10.252, 19.138], [6.144, 7.308, 20.942], [7.813, 8.926, 21.205], [4.705, 1.278, 21.334], [0.87, 10.145, 24.424], [7.679, 6.689, 13.839], [2.486, 4.985, 21.095], [10.049, 6.83, 11.028], [9.992, 3.123, 17.166], [2.376, 5.044, 14.586], [5.248, 9.076, 20.323], [3.856, 4.699, 15.903], [8.114, 1.049, 12.692], [6.767, 10.306, 16.369], [8.274, 8.995, 16.538], [7.518, 6.963, 19.418], [7.407, 4.777, 18.197], [5.307, 5.913, 15.751], [2.621, 10.335, 19.42], [0.6, 5.112, 14.202], [2.304, 3.172, 19.246], [4.248, 3.063, 15.505], [1.032, 10.302, 17.454], [9.514, 7.949, 17.601], [0.367, 1.813, 12.527], [8.717, 5.002, 19.477], [5.634, 2.266, 12.74], [0.373, 8.514, 14.18], [2.672, 0.171, 16.595], [9.948, 5.03, 17.532], [7.223, 7.49, 16.458], [0.487, 6.751, 15.508]]}, "run_times": ["melt and quench of 2 cells with the learned potential PET-MAD, 64 runs (171 atoms): 3,088 to 7,959 s each on 4 vCPUs (AMD EPYC, Intel Xeon).", "r²SCAN relaxation, 128 runs (171 atoms): 127 to 1,144 s each on 16 vCPUs (AMD EPYC, Intel Xeon).", "HSE06 single point, 4 runs (171 atoms): 452 to 833 s each on 16 vCPUs (AMD EPYC, Intel Xeon)."]}